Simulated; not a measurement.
{"formula": "Cd2GeO4", "space_group": "Pnma", "property": "relaxed structure and ground state", "method": {"name": "optB88-vdW", "program": "VASP 6.6.1", "in_general": "The crystal is relaxed with density functional theory in VASP, a plane-wave PAW code, using optB88-vdW, a nonlocal van der Waals functional, with spin. DFT starts from a learned potential's guess (PET-MAD or PET-OMat) where that lies near the starting structure, and from the starting structure too where the guess goes far. A few collinear magnetic orders are tried wherever a moment survives, and the relaxation keeps the starting symmetry unless such an order lowers it. All this is at 0 K, for perfectly ordered crystals, without zero-point energy, spin–orbit coupling or a Hubbard U. VASP gives the energies, forces and stresses, and our own optimiser moves the atoms and the cell, with the stress corrected for the finite cutoff."}, "values": {"volume_Å3_per_atom": 14.04, "density_g_per_cm3": 6.11, "formation_energy_eV_per_atom": -1.533, "band_gap_eV": 1.11, "least_direct_gap_eV": 1.11, "magnetic_order": "none"}, "structure": {"cell": {"a": 11.239, "b": 6.643, "c": 5.265}, "sites": [["Cd", "4a", 0, 0, 0], ["Cd", "4c", 0.219, 0.25, 0.4873], ["Ge", "4c", 0.401, 0.25, 0.9336], ["O", "4c", 0.0475, 0.25, 0.7116], ["O", "4c", 0.4033, 0.25, 0.2684], ["O", "8d", 0.1659, 0.5383, 0.2779]], "relaxed_in": "optB88-vdW", "starting_structure": "a measured one from the Crystallography Open Database", "before_relaxation": {"space_group": "Pnma", "cell": {"a": 11.12, "b": 6.57, "c": 5.19}, "sites": [["Cd", "4a", 0, 0, 0], ["Cd", "4c", 0.221, 0.25, 0.478], ["Ge", "4c", 0.4, 0.25, 0.93], ["O", "4c", 0.041, 0.25, 0.706], ["O", "4c", 0.4, 0.25, 0.254], ["O", "8d", 0.164, 0.528, 0.276]]}}, "measured": ["Measured at an unlisted temperature: a = 11.120 Å, b = 6.570 Å and c = 5.190 Å (Kristallografiya 17, 217, 1972; COD 1525661). The relaxed volume is 3.7% larger. In the measured cell, the relaxed fractional coordinates put every atom within 0.09 Å of its measured place."], "notes_on_the_results": {"notes": ["Relaxed Cd₂GeO₄: space group Pnma, 28 atoms in the primitive cell, 14.04 Å³ per atom, 6.11 g/cm³", "Neighbours: Cd1 has 6 O (2 at 2.31, 2 at 2.33 and 2 at 2.38 Å) [CdO₆ octahedron, angles 73 to 107°]. Cd2 has 6 O at 2.26 to 2.45 Å [CdO₆ octahedron, angles 70 to 114°]. Ge has 4 O (1 at 1.76, 2 at 1.79 and 1 at 1.81 Å) [GeO₄ tetrahedron, angles 101 to 118°]. O1 has 1 Ge at 1.81 Å and 3 Cd (1 at 2.26 and 2 at 2.31 Å). O2 has 1 Ge at 1.76 Å and 3 Cd (2 at 2.33 and 1 at 2.37 Å). O3 has 1 Ge at 1.79 Å and 3 Cd (1 at 2.29, 1 at 2.38 and 1 at 2.45 Å). The shortest Cd–Ge distance is 3.03 Å and Cd–Cd 3.32 Å.", "Formation energy: −1.533 eV per atom, from hcp Cd (space group P6_3/mmc), Ge (space group Fd-3m) and O₂ molecules.", "Magnetism: no moments survive from a start with parallel spins.", "Band gap (optB88-vdW): 1.11 eV, direct, at Γ."]}, "run_times": {"this_calculation": ["The learned potential PET-MAD, first guess at the structure, which DFT may not use (28 atoms): 11 s on 4 vCPUs (AMD EPYC).", "VASP, optB88-vdW single point, 2 runs (28 atoms): 3.1 min (18 k-points, spin-polarised, light settings) and 3.1 min (48 k-points) on 32 vCPUs.", "The learned potential PET-OMat, finite-difference Hessian to precondition DFT's relaxation (28 atoms): 16 s on 4 vCPUs (AMD EPYC).", "VASP, optB88-vdW relaxation (28 atoms, 18 k-points, 4 steps): 5.8 min on 32 vCPUs (Intel Xeon).", "VASP, optB88-vdW single point with band energies (28 atoms, 24 k-points, bands at 90 k-points): 9.7 min on 32 vCPUs (AMD EPYC).", "Together these used 12 vCPU-hours."]}}